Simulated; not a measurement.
{"formula": "Li4CuTeO6", "space_group": "C2", "property": "relaxed structure and formation energy", "method": {"name": "r²SCAN+U (U = 3 eV on Cu)", "program": "dft", "known_error": "On oxides, oxysalts and halides of mono- and divalent Cu in our tests, each left out of the fit of its elements' energies, it missed measured formation enthalpies by 0.02 eV per atom on average. Its competing phases and elements may have used any of our builds. Put on one zero, their energies agreed within 0.13 meV per atom in nine of ten, but about one magnetic run in fifty ended in another state."}, "notes": ["A learned potential took the relaxation's first steps, and DFT finished it. No distortion of lower symmetry was looked for, except any that an order of spins or orbitals brings, so the crystal may be unstable against one.", "The values with spin–orbit coupling rest on a further run, with no atom moved and the spins started along c. All the others leave it out.", "The hull is built from a list of measured and predicted phases of these elements, in the same method. Most of those were relaxed by a learned potential and then loosely by DFT, which in a few left the potential's cell as it was.", "The energies of the metals with a U, and of O₂, F₂ and Cl₂, each have a shift that is fitted to measured formation enthalpies.", "A label such as Li1 counts that element's sites, in the structure's order.", "The formation energy is relative to bcc Li, Cu's fitted energy, trigonal Te and O₂'s fitted energy.", "Our list of phases has no other structure of this formula, so none was compared.", "Its gap is called direct or indirect in the zone of the magnetic cell, which is twice as large as the crystal's primitive cell and folds its bands.", "In our tests on ten oxides and oxychlorides of divalent Cu, the gap in r²SCAN with a U missed measured ones by 0.4 eV on average, and was from 1.0 too narrow to 0.4 too wide.", "r²SCAN+U can choose the wrong magnetic order, or give one to a crystal that really has none."], "caution": "Some of these results are doubtful; see the notes after them.", "values": {"formation_energy_eV_per_atom": -1.788, "energy_above_hull_meV_per_atom": 0, "band_gap_eV": 2.25, "gap_is_direct": false, "least_direct_gap_eV": 2.29, "density_g_per_cm3": 4.69, "volume_Å3_per_atom": 9.29, "magnetic_order": "antiferromagnetic", "kind_of_order_is_decided_in_this_method": true, "net_moment_μB_per_formula_unit": 0.0, "formation_energy_with_spin_orbit_eV_per_atom": -1.782, "band_gap_with_spin_orbit_eV": 2.24, "dimensions_of_bonding": 3, "is_polar": true, "nearest_neighbours_Å": {"Te–O": 1.91, "Cu–O": 1.99, "Li–O": 2.03}, "neighbours": {"Li1 and Li4": "6 O at 2.03 to 2.29 Å [LiO₆ octahedron, uneven bonds, angles 78 to 100°]", "Li2": "6 O (2 at 2.03, 2 at 2.09 and 2 at 2.49 Å) [LiO₆ octahedron, uneven bonds, angles 83 to 98°]", "Li3": "6 O (2 at 2.10, 2 at 2.11 and 2 at 2.16 Å) [LiO₆ octahedron, angles 80 to 95°]", "Cu": "6 O (2 at 1.99, 2 at 2.01 and 2 at 2.34 Å) [CuO₆ octahedron, uneven bonds, angles 78 to 98°]", "Te": "6 O (2 at 1.91 and 4 at 1.95 Å) [TeO₆ octahedron, angles 86 to 94°]", "O1": "1 Te at 1.95 Å, 1 Cu at 2.01 Å and 4 Li at 2.09 to 2.29 Å", "O2": "1 Te at 1.91 Å, 4 Li (1 at 2.03 and 3 at 2.10 Å) and 1 Cu at 2.34 Å", "O3": "1 Te at 1.95 Å, 1 Cu at 1.99 Å and 4 Li (3 at 2.03 to 2.21 and 1 at 2.49 Å)"}, "shortest_distances_of_other_pairs_Å": {"Li–Li": 2.81, "Li–Cu": 2.88}, "lowest_mixture_of_other_formulas": [{"formula": "Li4TeO5", "space_group": "P-1", "share_of_atoms": 0.833, "formation_energy_eV_per_atom": -1.981, "structure_is_from": "the Materials Project"}, {"formula": "CuO", "space_group": "C2/c", "share_of_atoms": 0.167, "formation_energy_eV_per_atom": -0.813, "structure_is_from": "the Materials Project"}], "energy_above_that_mixture_meV_per_atom": -2}, "structure": {"cell": {"a": 5.348, "b": 8.689, "c": 5.242, "beta": 113.7}, "sites": [["Li", "2a", 0, 0, 0], ["Li", "2a", 0, 0.3232, 0], ["Li", "2a", 0, 0.6511, 0], ["Li", "2b", 0, 0.4859, 0.5], ["Cu", "2b", 0, 0.155, 0.5], ["Te", "2b", 0, 0.8174, 0.5], ["O", "4c", 0.2214, 0.981, 0.7369], ["O", "4c", 0.2262, 0.6674, 0.7533], ["O", "4c", 0.2314, 0.8174, 0.2931]], "relaxed_in": "r²SCAN+U (U = 3 eV on Cu)", "before_relaxation": {"source": "a calculated one from the Open Quantum Materials Database", "space_group": "C2", "cell": {"a": 5.291, "b": 8.723, "c": 5.189, "beta": 112.68}, "sites": [["Li", "2a", 0, 0, 0], ["Li", "2a", 0, 0.3201, 0], ["Li", "2a", 0, 0.6493, 0], ["Li", "2b", 0, 0.4867, 0.5], ["Cu", "2b", 0, 0.1543, 0.5], ["Te", "2b", 0, 0.8167, 0.5], ["O", "4c", 0.2234, 0.9811, 0.7391], ["O", "4c", 0.2262, 0.6657, 0.7548], ["O", "4c", 0.2362, 0.8175, 0.286]]}}, "notes_on_the_results": {"notes": ["Through their 6 O, Li1 to Li3 each share edges with 8 Li, 2 Cu and 2 Te, and corners with 2 Li (Li–O–Li 165 to 172°), 2 Cu and 2 Te. Through its 6 O, Li4 shares edges with 6 Li, 3 Cu and 3 Te, and corners with 6 Li (Li–O–Li 165 to 172°). Through its 6 O, Cu shares edges with 9 Li and 3 Te, and corners with 6 Li. Through its 6 O, Te shares edges with 9 Li and 3 Cu, and corners with 6 Li.", "Occupations of the d shells' natural orbitals, out of 1 for each spin, with U = 3 eV on Cu: Cu, majority 1.00 × 3, 0.99 × 2 and minority 1.00 × 3, 0.99, 0.33.", "The electrons with a U may settle in several states, and this is the lowest that a search found in this cell."]}, "run_times": {"relaxation_and_ground_state": ["The learned potential PET-MAD, first guess at the structure, which DFT may not use (12 atoms): 12 s on 4 vCPUs (AMD EPYC).", "r²SCAN+U single point, 10 runs: from 12 s (12 atoms, 63 k-points, light settings) to 35 s (24 atoms, 32 k-points, spin-polarised, light settings) on 4 vCPUs (Intel Xeon), summing to 4.0 min.", "r²SCAN+U single point, 4 runs (spin-polarised): from 8 s (24 atoms, 32 k-points, light settings) to 63 s (24 atoms, 196 k-points) on 16 vCPUs (Intel Xeon), summing to 1.9 min.", "r²SCAN+U search for the lowest filling of the orbitals, 2 runs (spin-polarised, light settings): 21 s (12 atoms, 3×3×3 k-mesh) and 22 s (24 atoms, 12 k-points) on 4 vCPUs (Intel Xeon).", "r²SCAN+U relaxation (12 atoms, 84 k-points, spin-polarised, 7 steps): 20 s on 16 vCPUs (Intel Xeon).", "r²SCAN+U single point with band energies, 3 runs (24 atoms, spin-polarised): from 22 s (32 k-points, bands at 12 k-points) to 51 s (196 k-points, bands at 79 k-points) on 16 vCPUs, summing to 1.8 min.", "r²SCAN+U+SOC single point with band energies (24 atoms, 32 k-points, bands at 12 k-points): 42 s on 16 vCPUs (Intel Xeon).", "Together these used 95 vCPU-minutes."]}}